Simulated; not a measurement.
{"formula": "C13H7Cl3O3", "space_group": "P-1", "property": "Bader charges", "method": {"name": "r²SCAN+rVV10, with Bader's analysis of the density", "program": "our DFT code", "known_error": "In our tests on over 100 crystals, our DFT code's and VASP's mean charges of an element differed by 0.01 e in the median, and by about 0.3 e at most, in perchlorates, where our DFT code's match a calculation with all the electrons."}, "notes": ["Sites are numbered by element in the order of the structure's list, and are given only where an element's atoms differ by 0.05 e or more.", "A Bader charge is not an oxidation state: in a salt it's usually smaller, and in an alloy it also counts how the atoms share the space.", "Our own script averages the atoms' charges, and gives any maximum of the density on a bond between two like atoms of a non-metal or metalloid to those atoms.", "The remaining notes are on the crystal's structure and ground state.", "In a crystal of molecules, the gap in r²SCAN+rVV10 was typically 35 to 45% narrower than by G₀W₀ in our tests."], "values": {"mean_charges_e": {"C": 0.26, "H": 0.08, "O": -1.17, "Cl": -0.15}, "charges_of_unlike_sites_e": {"C1": -0.01, "C2": 0.0, "C3": -0.04, "C4": -0.03, "C5": -0.01, "C6": 0.48, "C7": 1.59, "C8": -0.01, "C9": -0.05, "C10": 1.09, "C11": -0.02, "C12": 0.03, "C13": 0.39, "H1": 0.07, "H2": 0.06, "H3": 0.12, "H4": 0.09, "H5": 0.1, "H6": 0.04, "H7": 0.09, "O1": -1.13, "O2": -1.16, "O3": -1.21}, "mean_basin_volumes_Å3": {"C": 9.4, "H": 6.6, "O": 14.5, "Cl": 27.1}}, "structure": {"cell": {"a": 5.792, "b": 9.211, "c": 11.893, "alpha": 108.19, "beta": 99.18, "gamma": 93.31}, "sites": [["C", "2i", 0.0559, 0.4911, 0.3075], ["C", "2i", 0.076, 0.7073, 0.4896], ["C", "2i", 0.0891, 0.9216, 0.6717], ["C", "2i", 0.134, 0.0462, 0.3762], ["C", "2i", 0.1496, 0.2592, 0.5592], ["C", "2i", 0.1634, 0.471, 0.7401], ["C", "2i", 0.1579, 0.3615, 0.2333], ["C", "2i", 0.1735, 0.5807, 0.4208], ["C", "2i", 0.1923, 0.8012, 0.6061], ["C", "2i", 0.2245, 0.7048, 0.8935], ["C", "2i", 0.2506, 0.1344, 0.4888], ["C", "2i", 0.2659, 0.3502, 0.6756], ["C", "2i", 0.3211, 0.771, 0.0301], ["H", "2i", 0.1781, 0.9933, 0.7609], ["H", "2i", 0.2125, 0.9505, 0.3228], ["H", "2i", 0.3175, 0.7703, 0.8481], ["H", "2i", 0.3429, 0.5525, 0.4566], ["H", "2i", 0.3633, 0.7753, 0.6422], ["H", "2i", 0.4221, 0.1106, 0.526], ["H", "2i", 0.4349, 0.3252, 0.7145], ["O", "2i", 0.0186, 0.2772, 0.1253], ["O", "2i", 0.2681, 0.5516, 0.8563], ["O", "2i", 0.3532, 0.3268, 0.2567], ["Cl", "2i", 0.1707, 0.6694, 0.1078], ["Cl", "2i", 0.2783, 0.9677, 0.0824], ["Cl", "2i", 0.3767, 0.252, 0.9462]], "relaxed_in": "r²SCAN+rVV10", "starting_structure": "a measured one from the Crystallography Open Database"}, "ground_state": {"method": "r²SCAN+rVV10", "program": "our DFT code", "energy_above_hull_meV_per_atom": 272, "magnetic_order": "none"}, "run_times": {"this_property": ["Our DFT code, r²SCAN+rVV10 single point with Bader charges (52 atoms, 72 k-points): 46 s on 16 vCPUs (AMD EPYC)."]}}